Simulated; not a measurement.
{"formula": "BaAg4As3", "space_group": "P4/mmm", "property": "optical response and colour of a metal", "method": {"name": "r²SCAN", "program": "dft", "known_error": "In our tests on 21 metals, its reflectance near 633 nm missed the measured one by 4 percentage points in the median, but by 19 to 28 in copper, TiN and AuAl₂, and in an earlier test by 38 in VN."}, "notes": ["The spectrum is that of independent particles, without local fields or spin–orbit coupling. The free electrons' damping isn't calculated, but taken as 0.1 eV. The transitions between bands are smeared by 0.1 eV, and their lifetimes, which would smooth peaks and dips, are left out.", "A reflectance is a flat surface's at normal incidence, and the colour is that of its mirror reflection in daylight. They and ε are means over polarisations. The film is free-standing and has that mean ε, and the sunlight is AM1.5G. The sphere is far smaller than the wavelength, and a value for a range is a mean over photon energy. The dip is the lowest clear local minimum from 390 to 750 nm, and its place is only rough.", "r²SCAN puts the filled d bands of Ag too high, so any transitions from them begin too low, in a true metal by some tenths of an eV.", "The lowest plasmon is taken as the first energy at which ε₁ rises through zero with an ε₂ under 2, or under 5 if that zero is sharp. The strongest peak of energy loss can lie far higher. Over 8 eV ε₁ often grazes zero, so the plasmon can be many eV wide, and another zero could have counted. Its energy hasn't been tested against measurement."], "structure": {"cell": {"a": 4.587, "c": 8.46}, "sites": [["Ba", "1a", 0, 0, 0], ["Ag", "4i", 0, 0.5, 0.3262], ["As", "1b", 0, 0, 0.5], ["As", "2h", 0.5, 0.5, 0.1467]], "relaxed_in": "r²SCAN", "starting_structure": "a calculated one from the Alexandria database"}, "values": {"unscreened_plasma_energy_of_free_electrons_eV": 3.46, "least_unscreened_plasma_energy_over_polarisations_eV": 3.38, "polarisation_of_plasmon_and_onset": "none, as they are those of the mean ε", "lowest_plasmon_eV": 12.59, "interband_onset_eV": null, "reflectance_percent": {"450 nm": 38, "550 nm": 33, "633 nm": 32, "650 nm": 31}, "permittivity_at_633_nm": {"ε1": 5.5, "ε2": 8.0}, "dip_in_reflectance": {"wavelength_nm": 660, "reflectance_percent": 31}, "interband_ε2": {"0.5 eV": 25, "0.75 eV": 7.4, "1 eV": 9.3, "1.25 eV": 12, "1.5 eV": 11, "2 eV": 8.0, "3 eV": 11, "5 eV": 7.0}, "colour_CIELAB": {"L*": 65, "a*": -1, "b*": -6, "C*": 6}, "sunlight_absorbed_by_an_opaque_piece_percent": 58, "daylight_through_a_10_nm_film_percent": 43, "width_of_hyperbolic_range_eV": 0.0, "absorption_of_a_small_sphere_in_water_um2_per_um3": {"400 to 700 nm": 14, "700 to 1350 nm": 10}, "mean_interband_ε2_from_800_to_2500_nm": 11}, "ground_state": {"method": "r²SCAN", "program": "dft", "energy_above_hull_meV_per_atom": 57, "magnetic_order": "none"}, "notes_on_the_results": {"notes": ["The free electrons' plasma energy is 3.46 eV (3.4 across c and 3.6 along c). The mean ε₁ first rises through zero at 1.00 eV, but with an ε₂ of 11 that is too damped to count as a plasmon. The lowest zero that is sharp, or has little loss, is the plasmon at 12.59 eV.", "Up to 8 eV, the mean ε₂ of the transitions between bands has local peaks of 13 at 1.3 eV and 12 at 2.6 eV. It is already over 1 at 0.3 eV, the lowest energy that is looked at, so no onset is given. A clear window, in which it stays under 1 just above the plasmon, is looked for only where the plasmon lies under 5 eV.", "At 633 nm, depending on the polarisation, it reflects 29% across c and 37% along c, a contrast of 8 points.", "Between 0.5 and 5 eV, a small sphere of it in water absorbs with its most prominent peak at 0.92 eV, where its cross-section for each volume is 13 μm² per μm³ and ε is −3.0 + 5.8i for the polarisation that absorbs most. By 5 eV that cross-section has risen further, to 63. The sphere's plasmon needs ε₁ near −3.5 and a small ε₂.", "From 2.88 eV to 4.19 eV, ε₁ is negative for one polarisation and positive for another, and that is the widest of several such stretches. But to count as hyperbolic it has to be larger in size than ε₂ in both, and no such range is 0.05 eV wide. Within that stretch it comes nearest at 3.28 eV, where ε is 5.9 + 10i across c and −2.1 + 11i along c."]}, "run_times": {"this_property": ["r²SCAN single point with independent-particle optics (8 atoms, 384 k-points, 192-point k-mesh for the optics, 122 bands, k·p interpolation between the k-points): 66 s on 4 vCPUs (AMD EPYC)."]}}